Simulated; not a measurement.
{"formula": "LiCl", "space_group": "Fm-3m", "property": "the optical frequencies, with the atoms that move in each", "method": {"name": "lattice dynamics at Γ, starting from the crystal as relaxed in PBE+D3", "program": "our DFT code", "run_in": "PBE+D3", "as_run": ["Our DFT code calculated the vibrations at Γ by perturbation theory in PBE+D3, for the relaxed crystal."], "in_general": "The harmonic frequencies at the zone centre of the primitive cell are calculated in the ground state's own method and magnetic order, for a metal or an insulator. They leave out the longitudinal shift, anharmonicity and the rest of the zone, so they can't show that a crystal is stable. Against 15 or more crystals' measurements, r²SCAN's and HSE06's highest frequency was typically 2 or 3% off, more if soft. Our DFT code gives the force constants, or VASP the forces on displaced atoms, from which our own scripts take them. The scripts impose the crystal's symmetry and the acoustic sum rule, and find the modes."}, "notes": ["Our DFT code calculated the vibrations at Γ by perturbation theory in PBE+D3, for the relaxed crystal."], "values": {"lowest_optical_vibration_at_Γ_in_cm⁻¹": 213, "highest_vibration_at_Γ_without_the_longitudinal_shift_in_cm⁻¹": 213}, "structure": {"cell": {"a": 5.036}, "sites": [["Li", "4a", 0, 0, 0], ["Cl", "4b", 0.5, 0.5, 0.5]], "relaxed_in": "PBE+D3", "starting_structure": "a measured one from the Crystallography Open Database"}, "notes_on_the_results": {"notes": ["Optical vibrations at Γ in cm⁻¹: 213 (×3). Its kinetic energy is 84% Li and 16% Cl. In a polar crystal these are the transverse frequencies.", "Each element's frequency in cm⁻¹, if one of its atoms moved in every primitive cell, all in step, with the other atoms held, as a root mean square over sites and directions: Li 195 and Cl 86. That leaves out the forces between an atom and its own copies, the nearest 3.6 Å away, so an atom that moved alone could be far faster. The root mean square of all the frequencies at Γ, with the three acoustic ones as zero, is 151 cm⁻¹."]}, "run_times": {"this_calculation": ["Our DFT code, PBE+D3 DFPT Γ-point phonons with their ground state (2 atoms, 7×7×7 k-mesh): 2 s on 4 vCPUs (Intel Xeon)."]}}